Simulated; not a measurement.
{"formula": "BaPd3In", "space_group": "Imma", "property": "orbital make-up of the electronic states", "method": {"name": "r²SCAN, with Löwdin's projections of the states", "program": "our DFT code", "known_error": "In our tests on 61 crystals, our DFT code and VASP agreed within 0.05 eV on a centre and 1 point on a share nine times in ten, but another choice of orbitals often changes a share by 10 to 60% of itself, and typically moves a centre by 0.1 eV, or by 0.3 for an early metal's d and 0.7 for a metal's p."}, "notes": ["Our DFT code projects the states on free atoms' orbitals, made orthogonal by Löwdin's method, and our own script averages over energy, so counts and shares are approximate.", "A shell's centre is the mean energy of the middle 80% of its filled states, over all its element's atoms, and its marks are the means around their 10% and 90% points. Its count includes its share of the bonds, so a formally empty shell has one too.", "Energies are from the Fermi level, and states are counted down to −12 eV, or −17 for Ba 5p, In 5s and In 5p. A shell may have gaps between its marks, so its centre is a mean and needn't be a level. Weight in a distant band can pull a mark far out, and the centre too.", "Densities of states are of both spins, and are converged to about 5%, except beside narrow peaks and in dips. Those at the Fermi level are averaged over about 0.1 eV, so beside a steep edge they take in its tail.", "The rest of the states lies in shells that aren't named, such as most elements' outer s, or in no orbital, as between the atoms. Most metals' empty p shells aren't projected on, so their neighbours' counts and shares take in part of that weight.", "The empty d shell of Ba is projected on for the shares, and not for the counts.", "The d shell of Ba is wide enough to take in part of the neighbours' states, so its weight at the Fermi level can be too high.", "These states are calculated without spin–orbit coupling, which would split Ba 5p and In 5p."], "values": {"filled_shells": {"Ba 5p": {"electrons_per_atom": 6.0, "centre_eV": -13.56, "lower_mark_eV": -13.7, "upper_mark_eV": -13.3}, "Pd 4d": {"electrons_per_atom": 9.5, "centre_eV": -2.56, "lower_mark_eV": -3.9, "upper_mark_eV": -1.3}, "In 5s": {"electrons_per_atom": 1.3, "centre_eV": -5.87, "lower_mark_eV": -7.1, "upper_mark_eV": -1.9}, "In 5p": {"electrons_per_atom": 2.2, "centre_eV": -2.47, "lower_mark_eV": -5.1, "upper_mark_eV": -0.4}}, "states_at_the_fermi_level_per_eV_per_atom": 0.28, "mean_states_per_eV_per_atom_in_ranges_from_the_fermi_level": {"−1.5 to 0 eV": 0.69, "−0.3 to 0 eV": 0.34, "0 to 0.3 eV": 0.25, "0 to 1.5 eV": 0.44}, "shares_at_the_fermi_level_percent": {"In 5p": 34, "Pd 4d": 28, "Ba 5d": 12, "In 5s": 3, "the rest": 23}, "states_at_the_fermi_level_per_eV_per_atom_of_its_element": {"Ba 5d": 0.17, "Pd 4d": 0.13, "In 5s": 0.036, "In 5p": 0.49}}, "structure": {"cell": {"a": 5.665, "b": 9.351, "c": 8.981}, "sites": [["Ba", "4e", 0, 0.25, 0.4535], ["Pd", "4e", 0, 0.25, 0.8428], ["Pd", "8g", 0.25, 0.5192, 0.25], ["In", "4a", 0, 0, 0]], "relaxed_in": "r²SCAN", "starting_structure": "a calculated one from the Alexandria database"}, "ground_state": {"method": "r²SCAN", "program": "our DFT code", "energy_above_hull_meV_per_atom": 63, "magnetic_order": "none"}, "notes_on_the_results": {"notes": ["Within 1.5 eV of the Fermi level the density of states, per eV and atom and averaged over about 0.1 eV, is highest (2.00) at the lower end of that range. Within 1.5 eV of the Fermi level it is lowest (0.25) at +0.15 eV."]}, "run_times": {"this_property": ["Our DFT code, r²SCAN single point with density of states, 2 runs (10 atoms, 8×8×8 k-mesh, 14×14×14 k-mesh for the density of states): 52 to 74 s each on 16 vCPUs.", "Of these, the runs added for the analysis of the shells (methods run: r²SCAN) used 20 vCPU-minutes.", "Of these, the runs added for the analysis of the Fermi level (methods run: r²SCAN) used 14 vCPU-minutes.", "A calculation may also rest on runs that weren't added for it."]}}